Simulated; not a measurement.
{"formula": "Cs2HgSiTe4", "space_group": "I-42m", "property": "band gap", "method": {"name": "HSE06, without phonons or spin–orbit coupling, but for the values that name the coupling", "program": "dft", "known_error": "In our tests on 150 semiconductors to which it gave 1 to 4 eV, HSE06 missed the measured gap by 0.3 eV on average, and was up to about 1 eV too narrow in ionic ones."}, "notes": ["The change that spin–orbit coupling makes to the gap is from HSE06 made self-consistent with it.", "In our tests on 16 gaps under 4 eV, HSE06 with the coupling was 0.2 eV narrower than measured on average, and it can be 1 eV narrower in an ionic crystal.", "Coordinates of k are in the reciprocal axes of the conventional cell."], "structure": {"cell": {"a": 9.019, "c": 7.376}, "sites": [["Cs", "4c", 0, 0.5, 0], ["Hg", "2a", 0, 0, 0], ["Si", "2b", 0, 0, 0.5], ["Te", "8i", 0.1556, 0.1556, 0.283]], "relaxed_in": "r²SCAN+rVV10", "starting_structure": "a calculated one, made by putting other elements into a structure from the Materials Project or the Crystallography Open Database and relaxing it with the learned potential PET-OMat"}, "values": {"band_gap_eV": 1.65, "gap_type": "indirect", "valence_top_at": "Γ", "conduction_bottom_at": "zone-boundary point k = (1, 0, 0)", "least_direct_gap_eV": 1.97, "least_direct_gap_at": "zone-boundary point k = (1, 0, 0)", "band_gap_with_spin_orbit_eV": 1.37, "least_direct_gap_with_spin_orbit_eV": 1.9}, "ground_state": {"method": "r²SCAN+rVV10", "program": "dft", "energy_above_hull_meV_per_atom": 6, "band_gap_eV": 1.18, "band_gap_with_spin_orbit_eV": 0.93, "magnetic_order": "none"}, "run_times": {"this_property": ["HSE06 single point with band energies, 2 runs (8 atoms): 12 s (3×3×3 k-mesh, bands at 1 k-point) and 32 s (45 k-points, bands at 5 k-points) on 16 vCPUs.", "HSE06+SOC single point with band energies (8 atoms, 3×3×3 k-mesh, bands at 1 k-point): 94 s on 16 vCPUs (AMD EPYC).", "Together these used 37 vCPU-minutes."]}}